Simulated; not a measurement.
{"step": "CoCp(CO)2* → Co(CO)2* + (Cp)*", "covered_by": "(Cp)*, 3 in the cell, or 2.0 a nm²", "abbreviations": {"Cp": "cyclopentadienyl, C5H5"}, "face": "CoSi₂(111)", "about": "Part of a network of reactions for the thermal atomic layer deposition of CoSi2 on itself. The slab was cut from the crystal at rev-vdW-DF2's lattice (a = 5.349 Å), and is 10.7 Å thick, with its lowest 50% of atoms held and Si outermost. In rev-vdW-DF2 it had the lowest surface energy of 18 endings of 9 low-index faces that aren't polar, each in its smallest cell, at chemical potentials midway between those of the film's equilibria with its two neighbouring solids. In rev-vdW-DF2's tests of this slab with Cl, CO and an adatom, a finer k-mesh than the energies' moved an energy of adsorption by up to 0.02 eV (1.6%), a wider cell (where the site was the same) by 0.01 eV (1.2%), and more held layers by 0.09 eV (7.5%), where the percentages are of those energies' mean size.", "method": "Plane-wave PAW DFT in our DFT code. rev-vdW-DF2 made the structures and vibrations, from starts that learned potentials proposed, and r²SCAN+rVV10, optB88-vdW and RPBE are single points on those structures. optB88-vdW is close kin to rev-vdW-DF2, so their agreement shows little. RPBE has no dispersion, so it binds large fragments too weakly, to the slab and to each other. A star marks what is adsorbed. Energies are electronic, with no zero-point energy unless they say so. PET-MAD ran with D3 dispersion. The slab is Co48Si96, with its lowest 72 atoms held, in a cell of 1.49 nm² by 30 Å, with a dipole correction. Its k-mesh is 2×2 shifted for structures and 3×3 shifted for energies, which are extrapolated from a Gaussian smearing of 0.2 eV. Each energy had a search for lower electronic states. rev-vdW-DF2's also tested for a magnet, and the other methods have spin only where it found one. In a bond or a structure the slab's atoms are marked (s) and the layer's (l), and z is from the slab's highest atom under the layer alone. Atoms count as bonded within 1.22 times the sum of their covalent radii plus 0.1 Å, and hollows of different stacking aren't told apart. Wavenumbers are with the slab held still, so by the reduced mass the stretch of a bond to one of its atoms is too low, by up to about half where that atom is much the lighter. The layer is held still too, so the stretch of a heavy atom's bond to one of its light atoms can be several times too low. The layer's copies are spectators, and whatever the equation names is added to them. Every structure has that same count, which stay whole on the slab but are arranged anew, and its energy is taken against the layer alone, as its own search arranged it, which needn't be the lowest way. What is added can squeeze the spectators into the rest of a small cell, which can cost more than on a wide face at this coverage. Only a metal atom that is added, bare or in a complex, may bond to spectators, and not if one of its ligands is their like. Any other bond to one counts as another species, and so as another step. Whether such a layer would form, or last at a process's temperature, isn't tested here. Each reactant and product is at its lowest found, in a cell of its own with the whole layer. But CoCp(CO)2* was sought by landing the free molecule, so a lower form may lie behind a barrier. A path may pass through such a form, and the values still count from the given one.", "the_layer_alone_in_rev-vdW-DF2": {"copies_by_their_bonds": {"C to 1 Co and 1 Si (×2); C to 1 Si": 3}}, "search": "The learned potential PET-MAD began 32 scans, tried tops in 96 further arrangements of the spectators, and refined the lowest. DFT tried 3 of its lowest paths, and a lower one may exist. Moves between sites, of the spectators too, are taken to be faster than the step.", "known_errors": ["Against 15 barriers of small molecules on Ru, Rh, Ir and NiAl, derived from measurements (three are those of functionals that match molecular beams, one of them RPBE), the mean absolute error was 0.41 eV (46% of the mean size) in rev-vdW-DF2, 0.50 (55%) in r²SCAN+rVV10, 0.35 (39%) in optB88-vdW and 0.16 (18%) in RPBE. On average rev-vdW-DF2 put the 7 from the gas 0.56 eV (77%) too low, the 5 splittings on the surface 0.29 eV (31%) too low and the 3 recombinations 0.28 eV (22%) too high. In rev-vdW-DF2, 29 differences between them of over 0.2 eV (0.87 on average) were 58% off, and 86% had the right sign. So rev-vdW-DF2 missed our pass mark (0.2 eV and 25%, with differences under 50% off and 85% right in sign). RPBE met it. Trends between faces are barely tested. No measured case had a halogen, a precursor or a large ligand, or was on Mo or a silicide.", "In all 26 whole reactions that were checked against tabulated enthalpies (of metal halides, carbonyls and RuO₄), all four methods put the way from the gaseous precursor to the film too far uphill, by a mean 1.6 to 1.9 eV a molecule (47% to 57% of the mean size). Their spread doesn't show this error, and how it's shared among the steps is unknown.", "That check is of clean faces. Among spectators only two values were checked, water's binding among O on Ru and CO's barrier to burning among O on Rh (with 0.44 of a layer, against the measured 0.5), and the mean absolute error was 0.18 eV (20% of the mean size) in rev-vdW-DF2, 0.33 (37%) in r²SCAN+rVV10, 0.18 (21%) in optB88-vdW and 0.27 (30%) in RPBE. These are too few for a pass.", "A lower arrangement may exist. A fragment that is no step's reactant has seldom had such a start.", "Of 161 random states and tops on covered faces, a search twice as long from another seed found one lower by over 0.1 eV for 29 (18%), by 1.12 eV at most, and only a higher one for 25. It found one for 1 of the 2 that had none.", "In 14 random cases with no spin in the narrower cells, VASP's r²SCAN+rVV10 gave the saddles' heights over their two ends within 0.008 eV of this program's on average (1.0% of their mean size), and 0.04 eV at worst."], "outcome": "The top is a saddle that was converged on DFT's forces, with a negative curvature along its mode. DFT relaxations from its two sides gave the structures before and after it. Those could stop at 0.05 eV/Å, so either may be a shelf and no true minimum. It's the highest point of a path of several stages, not all of which DFT followed. The reactants are still whole on both sides of this saddle, so it only changes how they're bound. ", "top_above_the_reactants_eV": {"covered": {"rev-vdW-DF2": 1.31, "r²SCAN+rVV10": 1.69, "optB88-vdW": 1.06, "RPBE": 1.13, "range": "0.63 eV, 49% of their mean size (0.63 eV without RPBE)"}, "clean": {"rev-vdW-DF2": 0.69, "r²SCAN+rVV10": 0.84, "optB88-vdW": 0.72, "RPBE": 0.81}}, "top_above_the_free_molecule_eV": {"covered": {"rev-vdW-DF2": 0.09, "r²SCAN+rVV10": 0.36, "optB88-vdW": -0.3, "RPBE": 1.62, "range": "1.92 eV, 324% of their mean size (0.66 eV without RPBE)", "signs": "differ"}, "clean": {"rev-vdW-DF2": -0.64, "r²SCAN+rVV10": -0.79, "optB88-vdW": -0.6, "RPBE": 0.86}}, "rise_of_the_top_from_the_clean_face_eV": {"rev-vdW-DF2": 0.73, "r²SCAN+rVV10": 1.14, "optB88-vdW": 0.3, "RPBE": 0.75, "range": "0.84 eV, 115% of their mean size (0.84 eV without RPBE)", "signs": "agree"}, "rates": {"about": "By transition-state theory, at kT/h over the highest in free energy of the top and the two sides, with no tunnelling, diffusion or count of equivalent paths. Where two fragments meet, a constant is per site, and is to be multiplied by both coverages. The adsorbate's atoms vibrate harmonically on a rigid slab, with imaginary modes and those under 50 cm⁻¹ raised to that, which understates the entropy of what is loosely bound. They leave out the layer's own vibrations and the entropy of its arrangements. The products apart have no energy here, so no rise to them is counted.", "°C": [200, 300, 400], "forward": {"rev-vdW-DF2_zero_point_change_to_the_top_eV": -0.08, "rev-vdW-DF2_prefactor_over_the_top_at_300_°C_per_s": "3.8e+13", "log10_rate_constant_per_s": {"rev-vdW-DF2": [0.4, 2.8, 4.4], "r²SCAN+rVV10": [-3.7, -0.6, 1.6], "optB88-vdW": [3.0, 4.9, 6.3], "RPBE": [2.2, 4.3, 5.7], "range": [6.7, 5.5, 4.7], "range_without_RPBE": [6.7, 5.5, 4.7]}}, "from_the_gas": {"about": "Of an ideal gas that is trapped at every collision, and then either leaves or takes this step, on 15 sites a nm². It assumes a free way to where the path begins, which may be a ready hole in the layer, so the real chance may be orders of magnitude lower.", "collisions_per_site_and_s_at_10_Pa": [6000.0, 5500.0, 5000.0], "log10_chance_per_collision_if_the_way_in_is_free": {"rev-vdW-DF2": [-5.9, -5.6, -5.4], "r²SCAN+rVV10": [-8.7, -8.0, -7.4], "optB88-vdW": [-1.7, -2.2, -2.5], "RPBE": [-22.1, -19.0, -16.8], "range": [20.4, 16.8, 14.3], "range_without_RPBE": [7.0, 5.8, 4.9]}}}, "in_rev-vdW-DF2": {"apart": {"CoCp(CO)2*": "Co to 1 Co and 1 Si; C to 1 Co"}, "along_the_path": {"before": {"eV_against_the_top_on_the_structures_mesh": -0.22, "parting_Co1–C6_Å": 2.14, "bonded": "C to 1 Si"}, "top": {"eV_against_the_top_on_the_structures_mesh": 0.0, "parting_Co1–C6_Å": 2.08, "bonded": "Co to 1 Co and 2 Si; C to 1 Si (×2)"}, "after": {"eV_against_the_top_on_the_structures_mesh": -0.78, "parting_Co1–C6_Å": 2.24, "bonded": "Co to 1 Co and 2 Si; C to 1 Si"}}, "at_the_top": {"bonds_to_the_slab_Å": {"Co1–Co(s)": [2.6], "Co1–Si(s)": [2.8, 2.82], "C12–Si(s)": [2.38], "C14–Si(s)": [1.99]}, "own_bonds_Å": {"C2–C4": 1.45, "Co1–C6": 2.08, "C4–C6": 1.43, "Co1–C8": 2.12, "C6–C8": 1.43, "C2–C10": 1.38, "C8–C10": 1.45, "Co1–C12": 1.75, "C12–O13": 1.17, "Co1–C14": 1.85, "C14–O15": 1.2}, "bader_charge_e": -0.75, "bader_charges_e": {"Co1": 0.55, "C2": -0.05, "C4": -0.16, "C6": -0.12, "C8": -0.1, "C10": -0.04, "C12": 0.73, "O13": -1.12, "C14": 0.38, "O15": -1.1}, "work_function_eV": {"the_layer_alone": 4.05, "with_it": 4.37}, "wavenumbers_cm-1": "97i 44 55 69 79 86 100 116 130 169 181 233 326 344 377 408 428 507 523 561 590 725 761 804 814 830 872 885 970 1003 1040 1041 1100 1244 1317 1331 1379 1450 1701 1851 3094 3120 3131 3143 3149", "to_the_nearest_spectators_Å": ["O15–H(l) 2.33", "O13–H(l) 2.41", "C12–H(l) 2.72"], "structure_Å": "Co1 0.00 0.00 1.88; C2 0.47 -2.62 2.96; H3 0.30 -3.63 2.60; C4 1.60 -1.80 2.57; H5 2.51 -2.17 2.10; C6 1.48 -0.54 3.23; H7 2.28 0.19 3.35; C8 0.23 -0.55 3.91; H9 -0.12 0.22 4.61; C10 -0.35 -1.87 3.78; H11 -1.30 -2.18 4.20; C12 -1.66 0.39 2.26; O13 -2.57 0.68 2.94; C14 0.72 1.71 1.95; O15 0.89 2.49 2.84; Co(s) 0.08 -0.19 -0.71; Si(s) -2.08 -0.15 -0.01; Si(s) 1.15 1.73 0.01; H(l) 1.47 4.70 2.40; H(l) -4.91 0.97 2.40; H(l) -1.58 3.10 2.42"}}, "notes": ["In RPBE the reactant lies above the free molecule at this structure, so barriers and rates from that state mean little there."], "doubts": ["The barrier to getting through the layer from the gas has no estimate here, and may be what limits this step."], "run_times": ["a search for a fragment's layers with the learned potential PET-MAD (244 atoms): 6,794 s on 16 vCPUs (AMD EPYC).", "anneals by molecular dynamics, and relaxations with a learned potential, and not DFT (174 atoms): 115 s on one shared H100.", "relaxations with a learned potential, and not DFT (174 atoms): 3 s on one shared H100.", "rev-vdW-DF2 relaxation of a slab in our DFT code, 5 runs (174 atoms): 118 to 1,359 s each on 16 vCPUs (AMD EPYC, Intel Xeon).", "rev-vdW-DF2 single point on a slab in our DFT code, with a search for lower electronic states, 3 runs (174 to 189 atoms): 163 to 1,923 s each on 16 vCPUs (AMD EPYC, Intel Xeon).", "a search for a fragment's poses with the learned potential PET-MAD (159 atoms): 2,742 s on 16 vCPUs (AMD EPYC).", "a search for a step's saddles with the learned potential PET-MAD, 2 runs (159 to 189 atoms): 6,650 to 10,193 s each on 16 vCPUs (AMD EPYC).", "a search for a fragment's poses among spectators with the learned potential PET-MAD (189 atoms): 2,494 s on 16 vCPUs (AMD EPYC).", "rev-vdW-DF2 search for a saddle and its ends in our DFT code, with the learned potential PET-MAD choosing the steps (189 atoms): 8,556 s on 16 vCPUs (AMD EPYC).", "r²SCAN+rVV10 single point on a slab in our DFT code, with a search for lower electronic states, 2 runs (174 to 189 atoms): 373 to 892 s each on 16 vCPUs (AMD EPYC, Intel Xeon).", "optB88-vdW single point on a slab in our DFT code, with a search for lower electronic states, 2 runs (174 to 189 atoms): 103 to 129 s each on 16 vCPUs (AMD EPYC).", "RPBE single point on a slab in our DFT code, with a search for lower electronic states, 2 runs (174 to 189 atoms): 75 to 110 s each on 16 vCPUs (AMD EPYC).", "rev-vdW-DF2 force constants of an adsorbate by finite differences in our DFT code, 3 runs (189 atoms): 857 to 3,983 s each on 16 vCPUs (AMD EPYC, Intel Xeon)."]}